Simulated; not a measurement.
{"material": "amorphous Si₆Se₉₄", "family": "infrared chalcogenide glasses", "design": {"base": "Se", "second": "Si", "second_percent": 6, "third": null, "third_percent": 0, "fourth": null, "fourth_percent": 0}, "nominal_atomic_percent": {"Se": 94.0, "Si": 6.0}, "method": "One cell of this glass, which learned potentials quenched from the melt and DFT then relaxed. One cell's values scatter about the glass's. The melts were cooled under a load, which was chosen to bring six trial glasses near their measured densities. So fast a quench leaves more disorder than a real glass has, and the composition may really crystallise or unmix. The cells were relaxed in r²SCAN+rVV10 at one k-point, without spin, first by VASP and then more tightly by our DFT code, which moved this cell's atoms by up to 2.34 Å. The density, the neighbours, the spectrum and HSE06's levels are our DFT code's, of the cells as it left them. The moduli, the formation energy and any dielectric constant are VASP's, of the cells as VASP had left them. A cell counts as relaxed if no force is over 0.15 eV/Å. A learned potential proposes how the ions follow a strain or a field, and directions in which it slides are pinned. That can leave one cell's modulus a fifth too high. The moduli are Voigt's averages, an upper bound. Neighbours are counted within 0.4 Å of the sum of their covalent radii but not across four-membered rings, and their means are over the atoms. The mean bond length averages each kind of bond's median. The formation energy is from the elements' crystals and molecules, whose runs had their own cutoff and k-meshes, with no correction. The electrons' responses are plain r²SCAN's. The spectrum is our DFT code's, of independent electrons on a 2×2×2 mesh, with the empty bands raised by HSE06's shift. Tauc's line is fitted where α is 100,000 to 400,000 per cm. The index is at 1550 nm, from that spectrum alone. The index leaves out the defects' absorption, below the Tauc gap or under 0.25 eV in r²SCAN. From that cut up to the foot of the range of Tauc's fit, or to 0.2 eV above the cut if that is higher, ε₂ is capped by a curve of Tauc's form, (1 − cut/E)², which is scaled to meet the spectrum there, so that ε₂ falls to zero with no step. That shape is a choice. The cut, and the share of ε₂ that the cap keeps, are the whole glass's. A nearly gapless cell's index can be a fifth from the others'. In plain r²SCAN this cell's gap is 0.30 eV at Γ, but 0.18 eV on the spectrum's mesh, so a gap at Γ overstates its band gap.", "check_against_measurements": {"summary": "Against measurements on chalcogenide films and glasses, this method's mean error, and its root-mean-square error in a change, were: density 3% low and 4% (32 cases, and 1 with no value); Young's modulus 14% low and 20% (32 cases); index 7% high and 11% (18 cases); dielectric constant κ 4% high and 24% (8 cases, and 2 with no value); Tauc gap 22% low and 29% (27 cases). Over amorphous materials of all sorts, they were 1% high and 2% for 50 bond lengths, and 1% high and 13% for 53 coordination numbers. Between like materials the Tauc gap did no better than predicting no change. There were too few cases to judge dielectric constant κ. No formation energy or thermal conductivity was compared. The check didn't have the cap on the spectrum, or our DFT code's relaxation, spectra and levels, so the errors with those are untested.", "properties": {"density": {"bar": "met", "least_change_taken_as_resolved": "10%"}, "Young's modulus": {"bar": "missed, with an error in a change of 20%, against a bar of 13% and 44% for predicting no change", "least_change_taken_as_resolved": "22%"}, "refractive index": {"bar": "missed, with an error in a change of 11%, against a bar of 3.5% and 22% for predicting no change", "least_change_taken_as_resolved": "13%"}, "mean bond length": {"bar": "missed, with an error in a change of 2.7% among films, against a bar of 2% and 22% for predicting no change", "least_change_taken_as_resolved": "4%"}, "mean coordination number": {"bar": "missed, with an error in a change of 13% (15% among films), against a bar of 10% and 69% for predicting no change", "least_change_taken_as_resolved": "17%"}}, "failed": {"Tauc gap, between like materials": "an error in a change of 29%, against a bar of 9% and 24% for predicting no change"}}, "atoms_in_the_cell": {"Se": 94, "Si": 6}, "density_g_per_cm3": 4.101, "youngs_modulus_gpa": null, "mean_coordination": 2.1, "mean_bond_length_angstrom": 2.345, "formation_energy_ev_per_atom": 0.013, "refractive_index": 2.572, "tauc_gap_ev": 1.659, "bulk_modulus_gpa": null, "shear_modulus_gpa": null, "hse06_gap_between_levels_at_gamma_ev": 0.528, "failures": ["It gave no response to a field. As VASP had left it, its ε∞ was very uneven or far too large, as a level in the gap can make it, and is left out."], "structure_from_the_learned_potential": {"cubic_cell_side_angstrom": 14.539, "positions_angstrom": {"Se": [[2.934, 8.833, 12.761], [1.632, 7.211, 8.923], [12.994, 7.66, 6.318], [11.515, 10.537, 4.436], [1.274, 4.331, 14.534], [9.31, 1.884, 8.778], [9.574, 1.229, 0.816], [13.799, 12.635, 12.694], [4.13, 11.469, 0.463], [12.759, 3.293, 4.224], [14.238, 11.257, 7.463], [4.541, 3.995, 5.641], [12.728, 1.081, 0.324], [10.427, 0.596, 5.459], [7.071, 0.614, 11.412], [5.266, 4.904, 7.621], [7.758, 7.578, 9.793], [10.51, 13.262, 2.148], [7.441, 0.557, 1.557], [9.185, 10.151, 10.723], [14.127, 4.531, 7.838], [1.244, 4.971, 9.479], [10.415, 4.319, 11.711], [12.597, 4.215, 12.621], [1.451, 1.802, 6.031], [0.495, 1.586, 11.987], [5.58, 1.745, 8.48], [12.763, 13.423, 3.138], [4.433, 13.681, 6.423], [10.932, 11.652, 11.288], [1.957, 13.959, 8.698], [3.721, 1.72, 2.606], [7.146, 11.271, 11.073], [4.731, 14.069, 2.848], [5.078, 7.306, 7.289], [2.571, 12.902, 12.053], [3.556, 14.25, 10.391], [9.832, 4.805, 1.193], [7.858, 9.975, 4.442], [9.51, 11.48, 5.211], [6.049, 14.151, 4.733], [6.592, 7.422, 12.574], [4.151, 5.816, 0.738], [12.183, 3.629, 8.71], [9.506, 3.813, 3.243], [10.837, 12.301, 0.068], [6.346, 11.705, 8.918], [1.336, 4.233, 2.387], [5.132, 7.273, 2.315], [4.881, 9.485, 13.86], [1.708, 12.142, 4.434], [2.159, 3.991, 5.725], [7.857, 10.196, 0.62], [3.646, 6.981, 4.105], [12.566, 1.531, 5.748], [10.88, 5.372, 9.61], [12.91, 8.867, 9.979], [9.026, 3.186, 14.148], [5.354, 7.832, 9.499], [8.971, 6.093, 6.552], [0.016, 2.395, 2.918], [0.921, 1.501, 8.348], [7.959, 13.202, 8.103], [8.378, 7.896, 0.669], [0.273, 8.345, 3.167], [7.106, 4.281, 10.938], [14.056, 6.595, 4.497], [7.554, 6.51, 4.634], [11.563, 12.985, 9.412], [1.666, 8.137, 0.139], [5.209, 13.117, 13.708], [14.158, 12.287, 1.785], [5.914, 4.338, 0.125], [6.617, 10.697, 2.595], [7.356, 13.267, 0.012], [11.03, 8.366, 5.344], [0.247, 13.045, 5.987], [8.741, 8.105, 7.729], [11.93, 11.521, 7.634], [2.332, 8.927, 4.181], [10.268, 8.19, 2.06], [3.714, 5.135, 11.78], [3.6, 11.614, 5.802], [11.774, 7.741, 11.647], [8.99, 2.156, 6.461], [12.085, 7.635, 0.681], [7.291, 4.334, 3.934], [12.191, 9.23, 13.503], [0.317, 6.405, 13.93], [11.239, 0.66, 11.793], [3.737, 2.754, 11.56], [0.653, 8.631, 10.5], [1.456, 14.307, 0.77], [3.265, 1.545, 0.367]], "Si": [[0.914, 14.133, 13.076], [12.88, 1.951, 12.75], [7.448, 0.603, 9.155], [5.863, 5.344, 12.577], [12.068, 13.9, 13.51], [5.828, 2.424, 10.682]]}}, "structure_relaxed_by_dft": {"cubic_cell_side_angstrom": 14.54, "positions_angstrom": {"Se": [[3.403, 8.326, 12.453], [1.55, 7.727, 9.185], [13.881, 8.761, 6.008], [10.953, 10.222, 4.095], [0.948, 4.293, 14.437], [9.397, 1.715, 8.796], [9.264, 1.09, 0.162], [13.869, 12.519, 13.066], [4.069, 11.193, 0.161], [12.67, 4.091, 4.728], [14.004, 11.332, 8.212], [4.621, 4.32, 5.43], [12.989, 1.175, 0.6], [10.337, 1.134, 5.121], [6.943, 0.485, 11.217], [5.236, 5.036, 7.537], [7.702, 7.543, 9.724], [10.446, 13.55, 2.477], [7.362, 0.259, 1.31], [9.03, 10.128, 10.941], [14.286, 5.029, 7.68], [1.364, 5.41, 9.386], [10.548, 4.159, 11.498], [12.561, 4.204, 12.809], [1.605, 2.031, 5.823], [0.526, 1.539, 11.944], [5.634, 1.83, 8.286], [12.429, 12.879, 3.775], [4.249, 13.727, 6.327], [10.524, 11.822, 11.607], [1.923, 14.246, 8.461], [3.877, 1.352, 2.696], [6.934, 11.22, 10.848], [4.837, 13.658, 2.754], [5.053, 7.432, 7.217], [2.415, 12.774, 11.609], [3.565, 14.249, 10.186], [9.567, 4.671, 0.71], [7.39, 9.734, 4.674], [9.145, 11.183, 5.257], [6.019, 13.717, 4.763], [6.957, 7.065, 12.806], [4.065, 5.238, 0.982], [12.445, 3.858, 8.46], [9.556, 3.518, 2.697], [10.817, 12.51, 0.443], [6.424, 11.47, 8.596], [0.771, 4.366, 2.211], [5.441, 6.804, 2.181], [5.106, 9.221, 13.8], [1.652, 11.331, 5.243], [2.254, 4.216, 5.408], [8.102, 9.986, 0.976], [4.016, 7.461, 3.875], [12.626, 1.799, 5.255], [11.116, 5.443, 9.611], [12.742, 9.023, 10.612], [8.642, 3.035, 13.672], [5.357, 8.088, 9.381], [9.168, 6.036, 6.622], [12.901, 4.392, 2.437], [0.983, 1.821, 8.131], [7.877, 13.185, 7.832], [8.54, 7.664, 0.927], [0.765, 8.72, 2.602], [7.081, 4.205, 10.863], [0.296, 7.316, 4.398], [7.784, 6.213, 4.637], [11.101, 12.96, 9.601], [1.981, 7.96, 14.374], [5.111, 12.875, 13.419], [13.98, 12.38, 2.309], [5.796, 3.902, 0.095], [6.468, 10.46, 2.649], [7.254, 12.954, 14.358], [11.614, 8.494, 5.64], [0.059, 12.67, 6.353], [8.76, 8.082, 7.706], [11.648, 11.304, 8.075], [3.009, 9.442, 3.087], [10.225, 7.372, 2.544], [3.731, 5.128, 11.818], [3.542, 11.519, 6.647], [11.661, 7.717, 12.192], [9.099, 2.475, 6.578], [12.271, 7.823, 1.278], [7.569, 4.01, 3.915], [11.708, 9.239, 14.087], [0.349, 6.501, 13.677], [11.409, 0.633, 12.106], [3.721, 2.741, 11.436], [0.532, 8.886, 10.966], [1.762, 14.175, 0.526], [3.416, 1.427, 0.447]], "Si": [[1.014, 14.057, 12.915], [13.031, 1.975, 12.977], [7.408, 0.561, 8.977], [5.892, 5.151, 12.624], [12.274, 13.961, 13.883], [5.786, 2.393, 10.526]]}}, "structure_as_vasp_had_left_it": {"cubic_cell_side_angstrom": 14.59, "positions_angstrom": {"Se": [[3.063, 8.784, 12.712], [1.559, 7.357, 9.044], [13.29, 7.675, 6.248], [11.427, 10.471, 4.214], [1.205, 4.411, 14.544], [9.399, 1.842, 8.817], [9.433, 1.304, 0.487], [13.907, 12.601, 12.936], [4.147, 11.444, 0.409], [12.868, 3.554, 4.435], [14.24, 11.156, 7.622], [4.645, 4.061, 5.584], [12.851, 1.074, 0.396], [10.457, 0.845, 5.329], [7.046, 0.56, 11.373], [5.304, 4.99, 7.591], [7.744, 7.557, 9.849], [10.435, 13.434, 2.245], [7.447, 0.459, 1.44], [9.168, 10.183, 10.768], [14.275, 4.631, 7.792], [1.271, 5.083, 9.501], [10.522, 4.247, 11.638], [12.615, 4.182, 12.784], [1.538, 1.861, 5.998], [0.49, 1.563, 11.938], [5.653, 1.813, 8.446], [12.541, 12.998, 3.517], [4.486, 13.858, 6.405], [10.851, 11.739, 11.354], [2.071, 14.093, 8.573], [3.782, 1.605, 2.664], [7.099, 11.288, 11.008], [4.826, 13.999, 2.828], [5.076, 7.407, 7.311], [2.505, 12.86, 11.869], [3.618, 14.265, 10.348], [9.675, 4.89, 0.818], [7.753, 9.992, 4.524], [9.495, 11.41, 5.218], [6.159, 14.098, 4.717], [6.696, 7.322, 12.685], [4.124, 5.834, 0.772], [12.305, 3.712, 8.601], [9.635, 3.946, 2.903], [10.812, 12.428, 0.206], [6.376, 11.708, 8.836], [1.438, 4.291, 2.319], [5.233, 7.244, 2.323], [4.937, 9.449, 13.933], [1.656, 12.242, 4.623], [2.26, 4.034, 5.62], [7.971, 10.22, 0.741], [3.792, 7.112, 4.161], [12.664, 1.597, 5.708], [11.072, 5.431, 9.652], [12.867, 8.952, 10.382], [8.765, 3.182, 13.918], [5.342, 7.854, 9.537], [9.085, 6.215, 6.57], [14.447, 2.656, 2.854], [0.995, 1.578, 8.306], [7.992, 13.252, 8.071], [8.414, 7.888, 0.778], [0.41, 8.48, 3.09], [7.118, 4.254, 11.005], [14.257, 6.651, 4.338], [7.598, 6.475, 4.701], [11.502, 12.939, 9.407], [1.694, 8.233, 0.019], [5.162, 13.086, 13.637], [13.988, 12.275, 2.023], [5.766, 4.226, 0.142], [6.615, 10.753, 2.631], [7.334, 13.232, 14.478], [11.227, 8.403, 5.593], [0.114, 13.012, 6.193], [8.694, 8.194, 7.804], [11.909, 11.331, 7.762], [2.486, 9.058, 4.106], [10.144, 7.919, 2.369], [3.716, 5.117, 11.804], [3.562, 11.773, 5.974], [11.762, 7.685, 11.98], [9.093, 2.334, 6.528], [12.163, 7.817, 1.049], [7.511, 4.288, 3.915], [11.877, 9.252, 13.841], [0.261, 6.521, 13.996], [11.358, 0.612, 11.911], [3.749, 2.74, 11.563], [0.594, 8.712, 10.701], [1.635, 14.431, 0.586], [3.39, 1.55, 0.402]], "Si": [[0.979, 14.168, 12.998], [12.977, 1.93, 12.851], [7.48, 0.61, 9.123], [5.85, 5.292, 12.65], [12.183, 13.94, 13.674], [5.839, 2.42, 10.674]]}}, "notes_on_the_results": {"why_null": "Values of youngs_modulus_gpa, bulk_modulus_gpa and shear_modulus_gpa that aren't known to be sound are left out."}, "run_times": ["melt and quench on a learned NEP in LAMMPS, and an anneal on PET-MAD-S 1.6, 6 runs (100 atoms): 1,078 to 1,423 s each on 4 vCPUs (AMD EPYC).", "r²SCAN+rVV10 relaxation in our DFT code, 6 runs (100 atoms): 56 to 1,001 s each on 8 vCPUs (AMD EPYC, Intel Xeon).", "r²SCAN optical spectrum and HSE06 levels in our DFT code, 6 runs (100 atoms): 119 to 280 s each on 16 vCPUs (AMD EPYC, Intel Xeon)."]}